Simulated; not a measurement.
{"formula": "HfVSe4", "space_group": "C2/m", "property": "orbital make-up of the electronic states", "method": {"name": "r²SCAN+rVV10, with Löwdin's projections of the states", "program": "our DFT code", "known_error": "In our tests on 61 crystals, our DFT code and VASP agreed within 0.05 eV on a centre and 1 point on a share nine times in ten, but another choice of orbitals often changes a share by 10 to 60% of itself, and typically moves a centre by 0.1 eV, or by 0.3 for an early metal's d and 0.7 for a metal's p."}, "notes": ["Our DFT code projects the states on free atoms' orbitals, made orthogonal by Löwdin's method, and our own script averages over energy, so counts and shares are approximate.", "A shell's centre is the mean energy of the middle 80% of its filled states, over all its element's atoms, and its marks are the means around their 10% and 90% points. Its count includes its share of the bonds, so a formally empty shell has one too.", "Energies are from the Fermi level, and states are counted down to −17 eV. A shell may have gaps between its marks, so its centre is a mean and needn't be a level. Weight in a distant band can pull a mark far out, and the centre too.", "Densities of states are of both spins, and are converged to about 5%, except beside narrow peaks and in dips. Those at the Fermi level are averaged over about 0.1 eV, so beside a steep edge they take in its tail.", "The rest of the states lies in shells that aren't named, such as most elements' outer s, or in no orbital, as between the atoms. Most metals' empty p shells aren't projected on, so their neighbours' counts and shares take in part of that weight.", "These states are calculated without spin–orbit coupling, which would split Hf 5d and Se 4p.", "The remaining notes are on the crystal's structure and ground state.", "Without a U, r²SCAN+rVV10 can turn an insulating sulfide or selenide with moments into a metal, as r²SCAN did GaV₄S₈ in our tests, though most such metals had no gap in HSE06 either.", "r²SCAN+rVV10 can give a metal moments that are too large, or that the real one lacks, and can choose the wrong order."], "caution": "The crystal's structure or ground state is in some doubt; see the notes after the results.", "values": {"filled_shells": {"Hf 5d": {"electrons_per_atom": 2.8, "centre_eV": null, "lower_mark_eV": null, "upper_mark_eV": -1.4}, "V 3d": {"electrons_per_atom": 3.7, "centre_eV": -2.06, "lower_mark_eV": -4.8, "upper_mark_eV": -0.3}, "Se 4p": {"electrons_per_atom": 4.4, "centre_eV": -2.68, "lower_mark_eV": -4.4, "upper_mark_eV": -1.0}}, "states_at_the_fermi_level_per_eV_per_atom": 0.25, "mean_states_per_eV_per_atom_in_ranges_from_the_fermi_level": {"−1.5 to 0 eV": 0.6, "−0.3 to 0 eV": 0.39, "0 to 0.3 eV": 0.32, "0 to 1.5 eV": 0.33}, "shares_at_the_fermi_level_percent": {"Se 4p": 50, "V 3d": 43, "Hf 5d": 5, "the rest": 3}, "states_at_the_fermi_level_per_eV_per_atom_of_its_element": {"Hf 5d": 0.072, "V 3d": 0.63, "Se 4p": 0.19}}, "structure": {"cell": {"a": 12.796, "b": 3.582, "c": 6.217, "beta": 98.8}, "sites": [["Hf", "2a", 0, 0, 0], ["V", "2d", 0, 0.5, 0.5], ["Se", "4i", 0.1204, 0, 0.3857], ["Se", "4i", 0.3743, 0, 0.1366]], "relaxed_in": "r²SCAN+rVV10", "starting_structure": "a calculated one from the Alexandria database"}, "ground_state": {"method": "r²SCAN+rVV10", "program": "our DFT code", "energy_above_hull_meV_per_atom": 61, "magnetic_order": "ferromagnetic", "kind_of_order_is_decided_in_this_method": false}, "notes_on_the_results": {"notes": ["Part of Hf 5d lies far down, among the s bands, which pull its lower mark down to −11.1 eV, and can pull its centre too, which comes out at −3.60 eV, so neither is given as a value.", "Within 1.5 eV of the Fermi level the density of states, per eV and atom and averaged over about 0.1 eV, is highest (0.90) at −1.20 eV. Within 1.5 eV of the Fermi level it is lowest (0.099) at +0.80 eV.", "The remaining notes are on the crystal's structure and ground state.", "The magnetic order is undecided, since the lowest states are too close to rank with confidence."]}, "run_times": {"this_property": ["Our DFT code, r²SCAN+rVV10 single point with density of states (6 atoms, 600 k-points, 3,971-point k-mesh for the density of states, spin-polarised): 2.9 min on 16 vCPUs (Intel Xeon)."]}}